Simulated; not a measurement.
{"material": "amorphous In₆₄Zn₂₂Sn₁₄ oxide", "nominal_atomic_percent": {"In": 26.02, "O": 59.35, "Sn": 5.69, "Zn": 8.94}, "how_its_cells_were_made": "The learned potential PET-MAD-S 1.6 cooled 6 melts of about 100 atoms (starting temperature 3200 to 3400 K) at 70 to 230 K/ps, with its pressure corrected to DFT's, to 45% of their starting temperature, and then to 300 K in a few ps. VASP, in r²SCAN+rVV10 without spin, then relaxed each glass's atoms and volume at 0 K. Springs kept the hot anions from pairing. So fast a quench leaves more disorder than a real glass has, and the composition may really crystallise or unmix.", "cell": "Number 5 of 6. One cell's values scatter about the glass's.", "atoms_in_the_cell": {"In": 26, "O": 60, "Sn": 6, "Zn": 9}, "structure": {"method": "A learned potential's quench, last relaxed in r²SCAN+rVV10 by our DFT code.", "cubic_cell_side_angstrom": 10.894, "positions_angstrom": {"In": [[10.18, 10.34, 7.23], [7.8, 5.18, 2.95], [5.04, 5.26, 1.19], [7.44, 8.98, 8.2], [7.75, 7.02, 5.72], [6.22, 8.19, 2.81], [8.96, 0.24, 2.06], [9.56, 1.26, 9.87], [5.74, 3.59, 5.86], [0.16, 3.26, 2.03], [0.44, 0.38, 4.34], [10.42, 6.54, 8.33], [7.79, 3.92, 10.73], [8.03, 7.58, 0.06], [2.61, 5.4, 6.63], [8.44, 4.0, 7.3], [2.0, 6.19, 2.53], [6.35, 0.15, 0.4], [5.98, 2.48, 2.87], [3.25, 1.64, 6.56], [9.79, 7.98, 3.22], [2.82, 3.07, 3.72], [5.6, 6.19, 8.6], [6.74, 1.28, 8.0], [7.63, 10.39, 5.16], [4.66, 8.98, 6.34]], "O": [[3.89, 4.46, 5.22], [10.5, 9.92, 2.95], [0.77, 6.37, 6.42], [7.11, 3.64, 4.22], [9.4, 8.28, 9.35], [8.44, 10.86, 8.6], [8.1, 1.46, 0.54], [2.68, 1.41, 8.7], [1.18, 4.54, 3.65], [7.44, 2.32, 6.38], [7.95, 8.68, 3.93], [0.69, 9.87, 8.81], [8.7, 8.85, 6.53], [4.0, 6.63, 2.66], [4.9, 2.51, 7.47], [6.37, 6.46, 4.22], [5.35, 9.52, 4.34], [3.3, 10.43, 6.88], [3.37, 7.37, 5.7], [6.54, 5.01, 7.11], [9.38, 4.42, 1.63], [10.01, 1.79, 3.17], [4.41, 1.63, 4.47], [9.81, 3.67, 5.68], [6.85, 6.62, 1.55], [5.56, 1.14, 9.71], [5.04, 1.0, 1.78], [9.2, 6.2, 4.16], [3.53, 5.9, 8.37], [1.71, 8.22, 1.01], [1.66, 1.85, 5.17], [1.24, 5.26, 0.86], [5.75, 4.58, 10.06], [9.48, 0.57, 5.56], [7.39, 0.81, 3.51], [8.8, 5.69, 10.09], [4.28, 3.79, 2.47], [10.5, 10.65, 0.35], [2.43, 10.38, 3.6], [2.92, 3.71, 10.09], [3.9, 8.87, 9.17], [0.31, 2.34, 10.79], [7.56, 9.53, 1.17], [0.69, 9.74, 5.82], [0.57, 4.79, 9.09], [8.25, 2.85, 9.03], [9.93, 7.62, 1.1], [4.75, 9.29, 1.65], [1.76, 1.94, 2.27], [3.81, 6.6, 0.04], [1.98, 3.45, 7.18], [6.32, 10.4, 6.87], [2.62, 10.47, 10.85], [8.97, 5.99, 7.07], [10.79, 1.73, 8.09], [6.73, 3.93, 1.57], [6.46, 7.86, 9.65], [6.11, 7.66, 7.0], [1.08, 7.29, 9.56], [0.94, 7.55, 3.68]], "Sn": [[3.56, 8.6, 0.23], [1.33, 2.88, 9.08], [0.11, 8.82, 10.54], [4.28, 10.81, 3.25], [2.63, 10.35, 8.79], [2.28, 5.65, 9.97]], "Zn": [[8.67, 2.26, 4.66], [0.33, 2.65, 6.36], [4.48, 6.23, 4.48], [1.45, 9.17, 2.62], [4.59, 2.94, 9.44], [10.71, 5.29, 5.04], [1.51, 8.08, 5.57], [10.3, 5.69, 0.44], [1.43, 0.84, 0.76]]}}, "density": {"method": "The volume that VASP's r²SCAN+rVV10 gave after the learned potential's quench.", "known_error": "It was 4% from the measured density (root mean square) in 45 oxide glasses and dense films.", "g_per_cm3": 6.74}, "thermal_conductivity": {"method": "Calculated by the harmonic theory of Allen and Feldman, in r²SCAN+rVV10 without spin, by our plane-wave PAW DFT code. That relaxed the cell's atoms again at its volume, to 0.003 eV/Å, and found its force constants by perturbation theory, at 500 eV and Γ. They were interpolated to 4×4×4 wavevectors, with the long-ranged forces of the Born charges. A mode's diffusivity sums its couplings to the others by the heat flux, and we gave that sum's delta function a Gaussian's standard deviation of 1 meV, which is four spacings of the lower half of the modes. The modes have Bose–Einstein statistics, and the structure is frozen at every temperature. Anharmonicity, the long free paths of sound waves, any electrons' heat and a film's interfaces are left out.", "known_error": "It usually reads low, and it failed its check on films. For about 55 bulk oxide glasses at room temperature, it gave a median 0.8 of the measured value, and 0.65 to 1.1 for eight in ten. About a quarter of those were measured as diffusivities, which we multiplied by our own heat capacities. For 19 oxide and nitride films the median was 0.8 too, but that range was 0.5 to 1.6, and it predicted the changes between one laboratory's films no better than assuming none. In–Zn and In–Ga–Zn oxides read 0.45 to 0.75, and no oxide of Hf or Zr could be checked. Other temperatures are nearly unchecked, and the cold values can be much lower still, as Si₃N₄'s was at 100 K.", "at_300_k_w_per_m_k": 0.808, "along_x_y_and_z_at_300_k_w_per_m_k": [0.785, 0.87, 0.769], "by_temperature_w_per_m_k": {"100 K": 0.452, "150 K": 0.596, "200 K": 0.695, "250 K": 0.762, "300 K": 0.808, "400 K": 0.862, "500 K": 0.892, "600 K": 0.909}}, "dielectric_response": {"method": "Perturbation theory in r²SCAN+rVV10 by our DFT code, on a shifted 2×2×2 mesh, with the ions' part from the harmonic modes at Γ. One soft mode can dominate that part in a cell.", "known_error": "These weren't themselves checked against measurements. In 356 oxide cells both constants were a median 2% above those of a method in VASP, whose static constant erred by about 25% against measured oxides. That one was 1.6 to 1.8 times too high for five of nine films with much La or Zr, and only 0.4 to 0.6 of the four highest measured constants, those of Nb₂O₅, SrTa₂O₆, LaLuO₃ and a bismuth borate.", "electronic_dielectric_constant": 4.51, "static_dielectric_constant": 16.5, "mean_born_charges_e": {"In": 3.28, "O": -2.14, "Sn": 3.96, "Zn": 2.15}}, "notes_on_the_results": {"remarks": ["3 of the 6 melts showed Bragg peaks at first, and ended amorphous only when cooled again, faster."]}, "run_times": ["r²SCAN+rVV10 relaxation, perturbation theory with a field and Allen–Feldman sums in our DFT code (101 atoms): 756 s on 16 vCPUs (AMD EPYC)."]}